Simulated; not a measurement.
{"formula": "Pd(SO4)2", "space_group": "C2/m", "property": "relaxed structure and formation energy", "method": {"name": "r²SCAN+rVV10", "program": "dft", "known_error": "On crystals of molecules or chains in our tests, it missed measured formation enthalpies by 0.07 eV per atom and volumes by 3% on average. Its competing phases and elements may have used one too. Put on one zero, their energies agreed within 0.13 meV per atom in nine of ten, but about one magnetic run in fifty ended in another state."}, "notes": ["The hull is built from a list of measured and predicted phases of these elements, in the same method. Most of those were relaxed by a learned potential and then loosely by DFT, which in a few left the potential's cell as it was.", "In our tests the cohesive energies of 22 transition metals missed by 0.4 eV per atom on average, and a compound carries its elements' errors in proportion.", "A label such as O1 counts that element's sites, in the structure's order.", "In our tests on compounds of Rh, Ir, Pd, Pt or Au with oxygen or a halogen, the gap in r²SCAN+rVV10 was typically 30 to 50% narrower than HSE06's, which may itself be too wide."], "caution": "Some of these results are doubtful; see the notes after them.", "structure": {"cell": {"a": 9.518, "b": 6.59, "c": 4.55, "beta": 100.8}, "sites": [["Pd", "2a", 0, 0, 0], ["S", "4i", 0.1966, 0, 0.6576], ["O", "4i", 0.1748, 0, 0.321], ["O", "4i", 0.3467, 0, 0.7636], ["O", "8j", 0.115, 0.1754, 0.7654]], "relaxed_in": "r²SCAN+rVV10", "before_relaxation": {"source": "a calculated one from the Alexandria database", "space_group": "C2/m", "cell": {"a": 9.016, "b": 8.59, "c": 4.612, "beta": 97.4}, "sites": [["Pd", "2a", 0, 0, 0], ["S", "4i", 0.2101, 0, 0.6342], ["O", "4i", 0.1874, 0, 0.3025], ["O", "4i", 0.3679, 0, 0.7218], ["O", "8j", 0.1244, 0.1362, 0.7519]]}}, "values": {"formation_energy_eV_per_atom": -1.047, "energy_above_hull_meV_per_atom": 0, "cohesive_energy_eV_per_atom": 4.08, "band_gap_eV": 1.58, "gap_is_direct": false, "least_direct_gap_eV": 1.86, "density_g_per_cm3": 3.54, "volume_Å3_per_atom": 12.74, "magnetic_order": "none", "dimensions_of_bonding": 1, "is_polar": false, "nearest_neighbours_Å": {"S–O": 1.42, "Pd–O": 2.0}, "neighbours": {"Pd": "6 O (2 at 2.00 and 4 at 2.03 Å) [PdO₆ octahedron, angles 70 to 110°]", "S": "4 O (1 at 1.42, 1 at 1.51 and 2 at 1.52 Å)", "O1": "1 S at 1.51 Å and 1 Pd at 2.00 Å (S–O–Pd 133°)", "O2": "1 S at 1.42 Å", "O3": "1 S at 1.52 Å and 1 Pd at 2.03 Å (S–O–Pd 95°)"}, "lowest_mixture_of_other_formulas": [{"formula": "PdS2O7", "space_group": "P2_1/c", "share_of_atoms": 0.909, "formation_energy_eV_per_atom": -1.141, "structure_is_from": "the Materials Project"}, {"formula": "O2", "space_group": "C2/m", "share_of_atoms": 0.091, "formation_energy_eV_per_atom": -0.068, "structure_is_from": "the Materials Project"}], "energy_above_that_mixture_meV_per_atom": -3}, "notes_on_the_results": {"notes": ["DFT reaches this structure both by itself and after a learned potential has taken the relaxation's first steps. No distortion of lower symmetry was looked for, except any that an order of spins or orbitals brings, so the crystal may be unstable against one.", "The crystal's relaxation moved far from the starting structure.", "Through its 6 O, Pd shares edges with 2 S, and corners with 2 S. Through its 4 O, S shares an edge with 1 Pd, and a corner with 1 Pd.", "The strongest bonds, judged by their lengths, form chains, and the shortest contact between those is O–O at 3.00 Å.", "The formation energy is relative to fcc Pd (ferromagnetic in r²SCAN+rVV10, unlike the real metal; the moments lower that metal by about 10 meV per Pd atom), orthorhombic S₈ and O₂ molecules.", "Learned potentials relaxed some other structures of this formula and put them higher, and DFT didn't calculate them, so one may still be lower.", "No moments survive from a start with parallel spins.", "The band gap is indirect, from Γ to the zone-boundary point k = (1, 0, −0.5). The least direct gap lies at the zone-boundary point k = (1, 0, −0.5). Here k is in the reciprocal axes of the conventional cell."]}, "run_times": {"relaxation_and_ground_state": ["The learned potential PET-MAD, first guess at the structure, which DFT may not use (11 atoms): 22 s on 4 vCPUs (AMD EPYC).", "r²SCAN+rVV10 single point, 2 runs (11 atoms, spin-polarised): 9 s (60 k-points) and 9 s (54 k-points) on 4 vCPUs (AMD EPYC).", "r²SCAN+rVV10 relaxation, 2 runs (11 atoms): 8 s (288 k-points, 2 steps) and 11 s (60 k-points, 12 steps) on 16 vCPUs (AMD EPYC).", "r²SCAN+rVV10 relaxation, 2 runs (11 atoms): 8 s (50 k-points, 3 steps) and 14 s (30 k-points, 13 steps) on 4 vCPUs (AMD EPYC).", "r²SCAN+rVV10 single point with band energies (11 atoms, 64 k-points, bands at 137 k-points): 8 s on 16 vCPUs (AMD EPYC).", "r²SCAN+rVV10 single point with band energies, 2 runs (11 atoms, 64 k-points): 7 s (bands at 21 k-points) and 8 s (bands at 10 k-points) on 4 vCPUs (AMD EPYC).", "Together these used 12 vCPU-minutes."]}}